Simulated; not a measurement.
{"formula": "CsPb2PuBr8", "space_group": "P2/m", "property": "refractive index and optical absorption", "method": {"name": "r²SCAN+rVV10 by independent particles, moved to HSE06's gap, without excitons, local fields, phonons or spin–orbit coupling", "program": "dft", "known_error": "We have no test on magnets, and in our tests on 54 other crystals with direct gaps over 1.2 eV, it missed the refractive index measured below the gap by 3% on average."}, "notes": ["Spin–orbit coupling, which is left out, splits a partly filled f shell, and may change the gap and this spectrum markedly.", "The onsets share the error of HSE06's gap. We have no test on such magnets, and in our tests on four magnetic dioxides of actinides HSE06 missed the measured gap by 0.3 eV on average.", "Coordinates of k are in the reciprocal axes of the conventional cell.", "The remaining notes are on the crystal's structure and ground state.", "A partly filled 5f shell has several states in r²SCAN, and a calculation can end in one that is up to 0.1 eV per atom above the lowest, with another gap and another ranking of the magnetic orders.", "r²SCAN puts the filled 5f levels of plutonium too high and the empty ones too low, so the real gap may be much wider than r²SCAN's, as it was by 1.5 to 2 eV in our tests of three dioxides.", "With spin–orbit coupling a gap in r²SCAN+rVV10 is usually too narrow, so it needn't be nearer the real one than the gap without.", "r²SCAN+rVV10 can choose the wrong magnetic order, or give one to a crystal that really has none."], "caution": "Some of these results are doubtful; see the notes after them.", "values": {"refractive_index_at_long_wavelengths": 1.83, "electronic_permittivity": 3.36, "refractive_index_at_589_nm": 1.87, "refractive_index_at_589_nm_by_polarisation": {"at 25° from c": 1.82, "along b": 1.89, "at 26° from a": 1.9}, "birefringence_at_long_wavelengths": 0.069, "birefringence_at_589_nm": 0.076, "abbe_number": 32, "onset_of_direct_absorption_at_1_per_μm_eV": 4.04, "onset_above_band_gap_eV": 0.75, "onset_of_direct_absorption_at_10_per_μm_eV": 5.44, "direct_absorption_at_589_nm_per_μm": 0, "efficiency_of_an_ideal_solar_cell_0.5_μm_thick_by_direct_absorption_percent": 0.1}, "structure": {"cell": {"a": 7.048, "b": 9.412, "c": 6.938, "beta": 90.91}, "sites": [["Cs", "1a", 0, 0, 0], ["Pb", "2l", 0.5, 0.2498, 0.5], ["Pu", "1b", 0, 0.5, 0], ["Br", "2m", 0.2557, 0, 0.5799], ["Br", "2n", 0.236, 0.5, 0.6556], ["Br", "4o", 0.2651, 0.2922, 0.1373]], "relaxed_in": "r²SCAN+rVV10", "starting_structure": "a calculated one from the Alexandria database"}, "ground_state": {"method": "r²SCAN+rVV10", "program": "dft", "energy_above_hull_meV_per_atom": 97, "magnetic_order": "ferromagnetic", "kind_of_order_is_decided_in_this_method": false}, "notes_on_the_results": {"notes": ["Every transition is moved up by 2.45 eV, which makes the least direct gap 3.34 eV, as in HSE06. The band gap in HSE06 is 3.29 eV, and without phonons nothing is absorbed between the two.", "The transition across r²SCAN+rVV10's least direct gap, at the zone-boundary point k = (0, 0.5, 0), is forbidden or nearly so: its Kane energy 2|p|²/m is under 0.01 eV. No transition at that point up to 3.0 eV higher has a mean Kane energy of 1 eV.", "Direct absorption that is under 1 per μm, but can still matter in a thick piece, begins at the least direct gap of 3.34 eV.", "Some polarisation reaches 1 per μm at 3.66 eV, but from 3.69 to 4.02 eV none does, and only at 4.88 eV do they all. The first polarisation lies at 40° from c and the last at 22° from c, 19° apart. In between, the strongest absorption falls back to 0.00 per μm, at 3.87 eV.", "Up to 10 eV, the mean ε₂, smoothed by 0.1 eV, has a peak of 6.3 at 7.5 eV.", "The shift exceeds the gap that it corrects, so the strength of the absorption near the edge is uncertain. Where that absorption is strong, the index is uncertain too, even at long wavelengths. In a magnet one shift for all transitions is crude, and those within an ion's own shell, which colour many such crystals, are missing. With Pb and Pu, spin–orbit coupling could lower the edge by anything from almost nothing to about 1.2 eV, and no value from this spectrum is corrected for that. If p, d or f levels of Pb and Pu form a band edge, spin–orbit coupling mixes them, which can brighten a weak or forbidden transition, though not one that parity forbids, and can shrink the spread between polarisations. r²SCAN+rVV10 misplaces the f levels of Pu, so the transitions from or to them are unreliable.", "A weaker band lies below the main absorption, and the onset at 1 per μm may be either's.", "The remaining notes are on the crystal's structure and ground state.", "The ground state's moments on plutonium are the spins alone, without the orbital moments that spin–orbit coupling brings. The real moments on plutonium, and their order, may be quite different, or they may vanish.", "The magnetic order is undecided, since the lowest states are too close to rank with confidence."]}, "run_times": {"this_property": ["HSE06 single point with band energies (12 atoms, 3×3×3 k-mesh, bands at 8 k-points, spin-polarised): 9.7 min on 16 vCPUs (Intel Xeon).", "HSE06 single point with band energies (12 atoms, 3×3×3 k-mesh, bands at 8 k-points, spin-polarised): 6.0 min on 32 vCPUs (Intel Xeon).", "PBEsol+U single point, 3 runs (12 atoms, 8 k-points, spin-polarised): 35 s to 1.8 min each on 4 vCPUs (Intel Xeon), summing to 3.6 min.", "PBEsol+U search for the lowest filling of the orbitals (12 atoms, 8 k-points, spin-polarised, light settings): 1.8 min on 4 vCPUs (Intel Xeon).", "r²SCAN+rVV10 single point with independent-particle optics, 2 runs (12 atoms, 96 k-points, spin-polarised): 54 s (1 k-point for the optics, 34 empty bands) and 13 min (90 empty bands, k·p interpolation between the k-points) on 16 vCPUs.", "Together these used 9.8 vCPU-hours."]}}